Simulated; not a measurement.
{"formula": "K2CeI2Cl4", "space_group": "C2/m", "property": "spin–orbit splittings at the band edges", "method": {"name": "r²SCAN with spin–orbit coupling", "program": "dft", "known_error": "In our tests on 11 semiconductors with no atom heavier than tellurium, r²SCAN's split-off energies were typically 5% under the measured ones (in Carrier and Wei, arXiv:cond-mat/0403409), while its gaps are usually too narrow, and its spin splittings have had only one test against measurement (Sakano et al., arXiv:1205.3005)."}, "notes": ["The bands, and so the gap, were made self-consistent with spin–orbit coupling, with no atom moved.", "The crystal has an inversion, which with time reversal keeps every level twofold, so no band's spins are split.", "Coordinates of k are in the reciprocal axes of the conventional cell.", "The remaining notes are on the crystal's structure and ground state.", "The gap of a halide in r²SCAN+rVV10 is typically 25 to 35% too narrow, by our tests.", "With spin–orbit coupling a gap in r²SCAN+rVV10 is usually too narrow, so it needn't be nearer the real one than the gap without."], "structure": {"cell": {"a": 13.233, "b": 7.354, "c": 7.836, "beta": 125.05}, "sites": [["K", "4i", 0.2444, 0, 0.7949], ["Ce", "2a", 0, 0, 0], ["I", "4i", 0.2671, 0, 0.3669], ["Cl", "8j", 0.0559, 0.248, 0.8262]], "relaxed_in": "r²SCAN+rVV10", "starting_structure": "a calculated one, made by putting other elements into a structure from the Materials Project or the Crystallography Open Database and relaxing it with the learned potential PET-OMat"}, "values": {"r²SCAN_gap_without_the_coupling_eV": 1.19, "r²SCAN_gap_with_the_coupling_eV": 1.01, "valence_top_at": "near k = (0.17, 0, −0.25)", "conduction_bottom_at": "zone-boundary point k = (1, 0, 0)", "valence_spin_splitting_meV": 0, "valence_spin_splitting_coefficient_α_eV_Å": 0, "conduction_spin_splitting_meV": 0, "conduction_spin_splitting_coefficient_α_eV_Å": 0}, "ground_state": {"method": "r²SCAN+rVV10", "program": "dft", "energy_above_hull_meV_per_atom": 93, "magnetic_order": "none"}, "notes_on_the_results": {"notes": ["Without the coupling, the conduction edge at Γ has three levels within 203 meV. With it, the second pair of levels there lies 213 meV higher than the first, and the third 285 meV higher. The closest fit to one threefold level has a split-off energy of 161 meV. That doesn't count as a value, since they may be unrelated f levels of Ce.", "Without the coupling, the valence edge isn't a threefold level that lies clear of the other bands, so it gets no split-off energy."]}, "run_times": {"this_property": ["r²SCAN single point, 2 runs (9 atoms): 7 s (3×3×3 k-mesh) and 16 s (5×5×5 k-mesh) on 4 vCPUs (AMD EPYC).", "r²SCAN single point with band energies (9 atoms, 3×3×3 k-mesh, bands at 84 k-points): 6 s on 16 vCPUs (AMD EPYC).", "r²SCAN single point with band energies (9 atoms, 3×3×3 k-mesh, bands at 14 k-points): 6 s on 4 vCPUs (AMD EPYC).", "r²SCAN+SOC single point with band energies (9 atoms, 3×3×3 k-mesh, with a search for the band edges over many further k-points): 14 s on 16 vCPUs (AMD EPYC).", "Together these used 7.3 vCPU-minutes."]}}